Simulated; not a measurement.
{"formula": "NaMgCoH6", "space_group": "F-43m", "property": "band gap under pressure", "method": {"name": "r²SCAN, from cells of slightly less and more volume with the shape and atoms relaxed, at 0 K", "program": "dft", "known_error": "In our tests of r²SCAN on nine mostly stiff crystals without moments, the gap's dE/d ln V was on average 1.0 eV from the measured one and its dE/dP 7 meV per GPa, though a soft crystal's error per GPa can be many times that."}, "notes": ["The remaining notes are on the crystal's structure and ground state.", "The gap in r²SCAN is typically 20 to 30% too narrow, by our tests."], "caution": "Some of these results are doubtful; see the notes after them.", "structure": {"cell": {"a": 6.561}, "sites": [["Na", "4a", 0, 0, 0], ["Mg", "4b", 0.5, 0.5, 0.5], ["Co", "4c", 0.25, 0.25, 0.25], ["H", "24g", 0.0189, 0.25, 0.25]], "relaxed_in": "r²SCAN", "starting_structure": "a calculated one, made by putting other elements into a structure from the Materials Project or the Crystallography Open Database and relaxing it with the learned potential PET-OMat"}, "values": {"gap_slope_with_pressure_meV_per_GPa": 6.0, "gap_slope_with_log_volume_eV": -0.35, "least_direct_gap_slope_with_log_volume_eV": -0.35, "hydrostatic_bulk_modulus_GPa": 58.0}, "ground_state": {"method": "r²SCAN", "program": "dft", "energy_above_hull_meV_per_atom": 0, "band_gap_eV": 2.73, "magnetic_order": "none"}, "notes_on_the_results": {"notes": ["With 2% less and more volume (steps of 0.02 in ln V), and the shape and atoms relaxed, the pressure changes by +1.20 and −1.12 GPa, which is a bulk modulus of 58.0 GPa.", "The r²SCAN gap changes by +7 meV when squeezed and by −7 meV when stretched, so dE/d ln V is −0.35 eV and dE/dP is 6.0 meV per GPa.", "The gap stays direct, so the least direct gap has nearly the same slope.", "A slope of under 1 eV in the volume is within the method's error, so even its sign is unsure."]}, "run_times": {"this_property": ["r²SCAN relaxation in a fixed cell, 3 runs (9 atoms, 8×8×8 k-mesh): from 11 s (1 step) to 14 s (3 steps) on 4 vCPUs (Intel Xeon), summing to 38 s.", "r²SCAN single point with band energies, 3 runs (9 atoms, 5×5×5 k-mesh): from 5 s to 6 s (both of those: bands at 32 k-points) on 4 vCPUs (Intel Xeon), summing to 16 s.", "Together these used 3.6 vCPU-minutes."]}}